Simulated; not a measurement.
{"formula": "Sc2CuIn", "space_group": "P4/mmm", "property": "plasma frequency and Fermi velocity", "method": {"name": "r²SCAN", "program": "The DFT code and BoltzTraP2 26.3.1", "known_error": "In our tests on 28 metals, its plasma frequencies missed the measured ones by 13% in the median and were mostly too high, most of all in the magnets Fe and FeSn, at 1.7 and 2.6 times the measured."}, "notes": ["BoltzTraP2 interpolated the bands from 594 irreducible k-points. The sums over the Fermi surface are at 300 K, without spin–orbit coupling. The plasma frequency is Drude's, unscreened. All electrons are taken to have one mean free path λ, which isn't calculated. Correlations that make electrons heavier are left out."], "caution": "The crystal's structure or ground state is in some doubt; see the notes after the results.", "values": {"plasma_frequency_eV": 4.08, "rms_fermi_velocity_1e5_m_per_s": 4.5, "resistivity_times_mean_free_path_1e-16_ohm_m2": 13.6, "lowest_plasma_frequency_eV": 3.65, "highest_plasma_frequency_eV": 4.28, "resistivity_times_mean_free_path_along_best_axis_1e-16_ohm_m2": 12.5, "resistivity_times_mean_free_path_along_worst_axis_1e-16_ohm_m2": 16.5}, "structure": {"cell": {"a": 3.319, "c": 7.14}, "sites": [["Sc", "2g", 0, 0, 0.2177], ["Cu", "1c", 0.5, 0.5, 0], ["In", "1d", 0.5, 0.5, 0.5]], "relaxed_in": "r²SCAN", "starting_structure": "a calculated one from the Alexandria database"}, "ground_state": {"method": "r²SCAN", "program": "dft", "energy_above_hull_meV_per_atom": 27, "magnetic_order": "none"}, "notes_on_the_results": {"notes": ["The plasma frequency is 4.28 eV in the ab plane and 3.65 along c, with a root mean square of 4.08. On their own k-mesh, these sums have 0.62 states per eV and atom at the Fermi level.", "The resistivity times λ is 12.5 × 10⁻¹⁶ Ω m² in the ab plane and 16.5 along c, with a harmonic mean of 13.6.", "The remaining notes are on the crystal's structure and ground state.", "Learned potentials relaxed some other structures of this formula and put them higher, and DFT didn't calculate them, so one may still be lower."]}, "run_times": {"this_property": ["r²SCAN single point with band energies, 5 runs (4 atoms, 576 k-points): from 10 s (bands at 105 k-points) to 18 s (bands at 320 k-points) on 4 vCPUs (AMD EPYC), summing to 73 s.", "BoltzTraP2, band interpolation and Boltzmann transport, 3 runs (4 atoms, 4 bands): from 7 s (252 irreducible k-points) to 8 s (594 irreducible k-points) on 4 vCPUs (Intel Xeon), summing to 23 s.", "Together these used 6.4 vCPU-minutes."]}}